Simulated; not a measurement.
{"formula": "Ba2MgB6O12", "space_group": "R-3", "property": "point defect", "of": {"defect": "N on O's site", "site": ["O", "18f", 0.0534, 0.2153, 0.4113]}, "method": {"name": "DD-RSH-CAM supercell at one k-point, with the atoms held where r²SCAN left them after a search in PBEsol, and corrected for its size", "program": "VASP 6.6.1, with our DFT code for the band gap and the permittivities, and pydefect 0.10.1 for the correction", "known_error": "Four deep acceptors' levels were 0.4 to 1.2 eV deeper than measured."}, "notes": ["Only the nearest neighbours are listed, so longer bonds may be left out.", "The remaining notes are on the crystal's structure and ground state.", "The gap in r²SCAN is typically 20 to 30% too narrow, by our tests."], "caution": "Some of these results are doubtful; see the notes after them.", "values": {"host_band_gap_eV": 9.47, "stable_charges": [1, 0, -1], "transition_levels": [{"charges": "+1/0", "above_valence_band_eV": 1.77, "below_conduction_band_eV": 7.71}, {"charges": "0/-1", "above_valence_band_eV": 4.24, "below_conduction_band_eV": 5.24}]}, "structure": {"cell": {"a": 7.079, "c": 16.611}, "sites": [["Ba", "6c", 0, 0, 0.2114], ["Mg", "3a", 0, 0, 0], ["B", "18f", 0.0563, 0.2245, 0.5885], ["O", "18f", 0.005, 0.7674, 0.0794], ["O", "18f", 0.0534, 0.2153, 0.4113]], "relaxed_in": "r²SCAN", "starting_structure": "a measured one from the Crystallography Open Database"}, "ground_state": {"method": "r²SCAN", "program": "our DFT code", "energy_above_hull_meV_per_atom": 0, "magnetic_order": "none"}, "notes_on_the_results": {"notes": ["Charges from +1 to −1 were calculated, in a supercell of 84 atoms whose images lie 9.9 Å apart. There, at one mean-value k-point, away from Γ, VASP relaxed ten defect structures with PBEsol, and then, with r²SCAN, the best at each charge that the defect held. A relaxation stops, often at its first step in the second functional, once it is predicted to gain under 4 meV more in the first or 8 meV in the second, and that gain is counted. One that runs out of steps may have up to 50 meV left. The size correction (after Kumagai and Oba) uses a static permittivity of 6.5 to 7.8 by axis. Of two sites it is on the one that is lowest at a charge of −1, by 1.24 eV in PBEsol. Its other charges were started only there, and on another site its levels may differ.", "VASP then ran DD-RSH-CAM on three of the defect's structures and on the perfect cell, with the atoms held. Those are the states that were stable in r²SCAN or might become so, and the hybrid hasn't tested any other charge. The valence-band top is the perfect cell's highest level, moved by r²SCAN's step from its k-point to the true top, and the gap of 9.5 eV is DD-RSH-CAM's by our DFT code. DD-RSH-CAM's share of exact exchange falls from 100% at short range to 35% at long range, which is the inverse of the crystal's electronic permittivity, and is half way between at 0.3 Å.", "As the Fermi level rises through the gap, the defect's charge goes from +1 to 0, then −1. (+1/0) lies 1.77 eV above the valence-band top and 7.71 eV below the conduction-band bottom. (0/−1) lies 4.24 eV above the valence-band top and 5.24 eV below the conduction-band bottom.", "Counting from the valence-band top, the study from r²SCAN's energies, in HSE06's gap of 7.2 eV, has (+1/0) at 0.35 eV; (0/−1) at 2.57 eV. That puts (+1/0) 6.85 eV and (0/−1) 4.63 eV below HSE06's conduction-band bottom.", "At a charge of −1, it has 2 B at 1.41 Å, where O had 2 B at 1.40 Å. At a charge of 0, with one unpaired electron and 80% of the atoms' spin on one N, it has 2 B at 1.43 Å, where O had 2 B at 1.40 Å, and lies 0.4 Å off the site. At a charge of +1, it has 2 B at 1.38 to 1.49 Å and 1 O at 1.61 Å, where O had 2 B at 1.40 Å, and lies 0.8 Å off the site.", "At a charge of +1, DD-RSH-CAM leaves a force of 1.5 eV/Å, net of any in the perfect cell, on an atom, so that state might gain up to some tenths of an eV by relaxing.", "In the study in r²SCAN, the last hole at a charge of +1 is bound hardly more deeply, if at all, than one that traps itself in the perfect crystal, which gains 0.90 eV with its self-interaction avoided. So it may belong or pass to the host, and that charge may not be stable. In our tests on nine oxides of Zn, Cd or main-group metals, DD-RSH-CAM's gap was always wider than the measured one, by 0.7 eV on average. So this gap may be too wide, and levels may lie nearer one edge or both than is given."]}, "run_times": {"this_property": ["Our DFT code, r²SCAN DFPT permittivity and Born charges with their ground state (21 atoms, 50 k-points, further k-points of its own for the field's response): 9 s on 16 vCPUs (AMD EPYC).", "Our DFT code, RPA@r²SCAN dielectric matrix at one q-point with its ground state (21 atoms, 4 k-points, 1,002 empty bands, 150 eV screening cutoff): 28 s on 16 vCPUs (Intel Xeon).", "Our DFT code, DD-RSH-CAM single point (21 atoms, 3×3×3 k-mesh): 28 s on 16 vCPUs (Intel Xeon).", "Our DFT code, DD-RSH-CAM's screened stand-in single point with band energies (21 atoms, 3×3×3 k-mesh, bands at 2 k-points): 33 s on 16 vCPUs (AMD EPYC).", "Our DFT code, r²SCAN single point (21 atoms, 50 k-points): 8 s on 4 vCPUs (AMD EPYC).", "Our DFT code, HSE06 single point with band energies (21 atoms, 3×3×3 k-mesh, bands at 2 k-points): 46 s on 16 vCPUs (AMD EPYC).", "Our DFT code, r²SCAN single point with band energies (21 atoms, 80 k-points, bands at 4 k-points): 15 s on 4 vCPUs (AMD EPYC).", "Our DFT code, r²SCAN DFPT Γ-point phonons, permittivity and Born charges with their ground state (21 atoms, 50 k-points, further k-points of its own for the field's response): 28 s on 16 vCPUs (AMD EPYC).", "pydefect, finite-size charge corrections, 11 runs: 2 to 3 s each on 4 vCPUs, summing to 26 s.", "Its runs, timed or not, include those on the perfect crystal, and the semilocal search for the defect's structures."]}}